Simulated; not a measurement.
{"formula": "GeAs4Se7", "space_group": "P-3m1", "property": "electronic permittivity and Born charges", "method": {"name": "HSE06 perturbation theory, with the ions held, on the structure from r²SCAN+rVV10", "program": "dft", "known_error": "In our tests of HSE06 on 19 crystals without moments, the electronic permittivity was typically 2% from the measured one, and at worst 35% too low."}, "caution": "Some of these results are doubtful; see the notes after them.", "structure": {"cell": {"a": 3.799, "c": 21.958}, "sites": [["Ge", "1a", 0, 0, 0], ["As", "2d", "1/3", "2/3", 0.1562], ["As", "2d", "1/3", "2/3", 0.4207], ["Se", "1b", 0, 0, 0.5], ["Se", "2c", 0, 0, 0.2211], ["Se", "2d", "1/3", "2/3", 0.6451], ["Se", "2d", "1/3", "2/3", 0.9245]], "relaxed_in": "r²SCAN+rVV10", "starting_structure": "a calculated one from the Alexandria database"}, "values": {"electronic_permittivity": null, "refractive_index": null, "principal_refractive_indices": null, "birefringence": null, "reflectance_below_the_gap": null, "electronic_polarisability_Å3_per_formula_unit": null, "electronic_permittivity_tensor": null, "born_charges_e": null}, "ground_state": {"method": "r²SCAN+rVV10", "program": "dft", "energy_above_hull_meV_per_atom": 59, "magnetic_order": "none"}, "notes_on_the_results": {"notes": ["The numbers that follow are only as calculated, and are too unsure to count as results. The response to a field didn't converge with the k-points of our usual mesh, and no finer one was run.", "Electronic permittivity ε∞, with the ions held: 29.93 in the plane of a and b and 14.48 along c, with a mean of 24.78. Well below the gap and above the vibrations, the mean gives a refractive index of 4.978, and the birefringence is 1.666, with the lower index for a field along c.", "Born charges in e, as means over directions, with their range over an element's sites: Ge +5.29, As +6.74 to +7.17, Se −5.62 to −3.92.", "Where the gap without exact exchange is narrow or closed, as it is here, HSE06's electronic permittivity can be far off.", "The structure's stability wasn't tested in HSE06. In r²SCAN+rVV10 a vibration at Γ is imaginary, at 53i cm⁻¹.", "The remaining notes are on the crystal's structure and ground state.", "At its size, the gap in r²SCAN+rVV10 is typically 20 to 40% too narrow, by our tests, and can be under half the real one."]}, "run_times": {"this_property": ["HSE06 single point (12 atoms, 36 k-points): 22 s on 16 vCPUs (AMD EPYC).", "HSE06 DFPT permittivity and Born charges with their ground state (12 atoms, 36 k-points): 8.0 min on 32 vCPUs (AMD EPYC).", "Together these used 4.3 vCPU-hours."]}}